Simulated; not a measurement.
{"material": "amorphous Hf₃₉Zr₂₇La₂₆Al₈ oxynitride with 42% N", "nominal_atomic_percent": {"Al": 3.18, "Hf": 15.52, "La": 10.35, "N": 25.28, "O": 34.91, "Zr": 10.75}, "how_its_cells_were_made": "The learned potential PET-MAD-S 1.6 cooled 6 melts of about 102 atoms (starting temperature 4300 to 4500 K) at 95 to 99 K/ps, with its pressure corrected to DFT's, to 45% of their starting temperature, and then to 300 K in a few ps. VASP, in r²SCAN+rVV10 without spin, then relaxed each glass's atoms and volume at 0 K. Springs kept the hot anions from pairing. So fast a quench leaves more disorder than a real glass has, and the composition may really crystallise or unmix.", "cell": "Number 1 of 6. One cell's values scatter about the glass's.", "atoms_in_the_cell": {"Al": 3, "Hf": 16, "La": 11, "N": 26, "O": 36, "Zr": 11}, "structure": {"method": "A learned potential's quench, last relaxed in r²SCAN+rVV10 by our DFT code.", "cubic_cell_side_angstrom": 11.474, "positions_angstrom": {"Al": [[3.01, 3.73, 1.88], [0.84, 9.51, 2.03], [8.48, 5.92, 10.79]], "Hf": [[3.6, 3.86, 8.02], [6.59, 5.09, 2.06], [2.96, 3.22, 4.95], [8.25, 5.66, 4.66], [9.97, 8.69, 7.02], [3.68, 6.67, 6.12], [4.51, 2.1, 0.29], [0.2, 5.14, 0.45], [8.55, 0.1, 2.84], [3.31, 9.86, 11.17], [1.88, 10.22, 7.84], [3.08, 5.74, 10.41], [10.06, 10.86, 0.43], [5.8, 2.28, 3.21], [6.11, 3.62, 5.99], [5.99, 10.48, 1.55]], "La": [[9.23, 3.84, 7.42], [0.76, 5.81, 7.75], [3.35, 6.87, 2.27], [8.9, 2.48, 0.49], [0.14, 0.83, 4.22], [7.65, 9.69, 9.7], [0.03, 8.21, 10.35], [7.49, 0.17, 6.04], [8.65, 8.0, 1.92], [5.1, 1.13, 8.76], [1.12, 1.6, 10.96]], "N": [[5.5, 1.75, 5.19], [3.92, 3.61, 10.18], [6.7, 4.19, 4.03], [1.47, 10.44, 3.55], [3.02, 1.38, 4.0], [2.61, 2.04, 1.24], [5.33, 10.22, 5.54], [10.69, 9.1, 1.27], [4.17, 4.6, 6.05], [5.11, 0.8, 1.86], [7.97, 5.13, 9.15], [8.08, 10.76, 0.79], [1.11, 6.07, 10.18], [1.05, 0.52, 8.84], [7.05, 9.98, 3.23], [0.96, 3.17, 5.35], [4.92, 3.66, 1.77], [1.67, 10.6, 0.68], [5.82, 6.98, 1.81], [10.09, 5.17, 5.47], [2.73, 8.65, 6.63], [10.28, 0.81, 1.94], [7.78, 7.63, 11.02], [5.51, 7.47, 6.45], [3.31, 2.1, 6.95], [7.52, 4.57, 0.29]], "O": [[11.09, 8.6, 5.36], [5.78, 8.28, 8.98], [7.36, 5.25, 6.5], [3.12, 5.91, 8.2], [1.48, 3.61, 8.37], [9.96, 9.97, 10.02], [1.59, 6.38, 5.35], [2.28, 9.25, 9.59], [3.52, 7.56, 11.38], [10.67, 7.28, 8.26], [6.37, 2.11, 10.67], [8.18, 8.01, 7.73], [1.4, 7.93, 2.78], [11.43, 9.71, 7.95], [5.53, 9.6, 11.2], [4.02, 9.78, 1.84], [5.66, 3.5, 8.11], [11.47, 5.01, 2.44], [5.31, 5.96, 9.96], [2.63, 4.5, 3.41], [9.4, 0.12, 4.63], [3.97, 7.66, 4.3], [10.1, 6.26, 11.47], [7.66, 1.85, 2.6], [10.11, 1.03, 10.41], [7.68, 2.41, 6.76], [2.4, 5.03, 0.8], [3.76, 11.0, 7.72], [1.58, 0.06, 6.16], [9.08, 10.52, 7.43], [7.77, 7.59, 4.61], [6.37, 10.87, 8.08], [11.05, 3.41, 11.39], [8.45, 5.79, 2.66], [3.86, 0.35, 10.68], [10.53, 1.73, 7.37]], "Zr": [[1.51, 8.68, 4.78], [5.93, 8.53, 4.46], [10.51, 0.08, 8.62], [2.95, 0.15, 2.3], [6.82, 6.68, 8.05], [4.92, 9.3, 7.38], [6.27, 4.13, 10.09], [3.85, 0.39, 5.65], [1.18, 1.92, 7.27], [0.36, 4.97, 4.39], [5.77, 7.52, 11.24]]}}, "density": {"method": "The volume that VASP's r²SCAN+rVV10 gave after the learned potential's quench.", "known_error": "It was 4% from the measured density (root mean square) in 45 oxide glasses and dense films.", "g_per_cm3": 7.04}, "thermal_conductivity": {"method": "Calculated by the harmonic theory of Allen and Feldman, in r²SCAN+rVV10 without spin, by our plane-wave PAW DFT code. That relaxed the cell's atoms again at its volume, to 0.003 eV/Å, and found its force constants by perturbation theory, at 500 eV and Γ. They were interpolated to 4×4×4 wavevectors, with the long-ranged forces of the Born charges. A mode's diffusivity sums its couplings to the others by the heat flux, and we gave that sum's delta function a Gaussian's standard deviation of 1 meV, which is four spacings of the lower half of the modes. The modes have Bose–Einstein statistics, and the structure is frozen at every temperature. Anharmonicity, the long free paths of sound waves, any electrons' heat and a film's interfaces are left out.", "known_error": "It usually reads low, and it failed its check on films. For about 55 bulk oxide glasses at room temperature, it gave a median 0.8 of the measured value, and 0.65 to 1.1 for eight in ten. About a quarter of those were measured as diffusivities, which we multiplied by our own heat capacities. For 19 oxide and nitride films the median was 0.8 too, but that range was 0.5 to 1.6, and it predicted the changes between one laboratory's films no better than assuming none. In–Zn and In–Ga–Zn oxides read 0.45 to 0.75, and no oxide of Hf or Zr could be checked. Other temperatures are nearly unchecked, and the cold values can be much lower still, as Si₃N₄'s was at 100 K.", "at_300_k_w_per_m_k": 0.72, "along_x_y_and_z_at_300_k_w_per_m_k": [0.696, 0.722, 0.741], "by_temperature_w_per_m_k": {"100 K": 0.362, "150 K": 0.495, "200 K": 0.595, "250 K": 0.668, "300 K": 0.72, "400 K": 0.784, "500 K": 0.819, "600 K": 0.84}}, "dielectric_response": {"method": "Perturbation theory in r²SCAN+rVV10 by our DFT code, on a shifted 2×2×2 mesh, with the ions' part from the harmonic modes at Γ. One soft mode can dominate that part in a cell.", "known_error": "These weren't themselves checked against measurements. In 356 oxide cells both constants were a median 2% above those of a method in VASP, whose static constant erred by about 25% against measured oxides. That one was 1.6 to 1.8 times too high for five of nine films with much La or Zr, and only 0.4 to 0.6 of the four highest measured constants, those of Nb₂O₅, SrTa₂O₆, LaLuO₃ and a bismuth borate.", "electronic_dielectric_constant": 5.43, "static_dielectric_constant": 27.2, "mean_born_charges_e": {"Al": 2.7, "Hf": 4.58, "La": 4.25, "N": -3.26, "O": -2.68, "Zr": 4.81}}, "run_times": ["r²SCAN+rVV10 relaxation, perturbation theory with a field and Allen–Feldman sums in our DFT code (103 atoms): 945 s on 16 vCPUs (AMD EPYC)."]}